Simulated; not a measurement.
{"material": "amorphous SiO₂/largely crystalline HfO₂ with an oxide layer of 75% Ti and 25% Li", "family": "dipole layers between amorphous silica and largely crystalline hafnia", "design": {"dopant": "Li", "codopant": "Ti", "share": 75}, "added_cations_1e14_per_cm2": {"Li": 1.81, "Ti": 5.44}, "method": "Learned potentials made this structure. NEP89 quenched the two films, and PET-MAD relaxed them, and then, with every mass set to 25 u, melted the middle of the stack at 5000 K, held it at 3200 K for 4.5 ps, cooled it to 1400 K in 9 ps and then to 100 K, and relaxed it. r²SCAN at 500 eV (PAW, Γ point, dipole correction) then relaxed it for up to 12 steps, towards 0.12 eV/Å. Atoms tagged 0 stayed where the potentials put them, and those tagged 2 moved as one body. The undoped stacks' and crystalline oxides' values were calculated beforehand in the DFT code, with the same PAW files. A threshold shift is the vacuum step of a blank, which is the same stack with a layer of HfO₂, less this stack's.", "check_against_measurements": "This method missed its check: for six elements, differences between mean shifts were 0.32 V off, where 0.25 was allowed and predicting no change gives 0.44. That supports a large change's direction, and not its size. The other quantities are unchecked. No measured shift was compared for Li. Measured with Ti alone, in other stacks: about +0.25 V for 1 nm of its oxide (Maeng et al., Applied Physics Letters 96, 082905, 2010).", "limits": "There is no silicon channel, gate metal or fixed charge, and the layer was put at the interface by hand. The potentials have no explicit long-range electrostatics. PET-MAD's energies favour large dipoles more than r²SCAN's do, so it probably exaggerates differences between layers. The slab's free faces can set its gap. The melt's height is fixed by an assumed volume for each oxide, which the added thickness mostly repeats.", "note": "This is one small glass. Its step scatters from glass to glass by 0.6 to 1.2 V, depending on the layer, so only the mean of many is a prediction. A state's shares are as the DFT code divides it among the atoms, and another division would give other shares.", "zero_of_the_shifts": "The blank only adds HfO₂ to HfO₂, which should shift nothing, yet its vacuum step lies 0.26 ± 0.05 V from that of the stack with no layer, for an unknown cause. So the zero of these shifts is unsure by about that much, and those from the blank were mostly more negative than the measured ones.", "threshold_shift_of_all_cells_V": {"mean": -0.454, "standard_error": 0.077, "cells": 128, "mean_from_the_stack_with_no_layer": -0.189}, "r2SCAN": {"vacuum_step_hafnia_less_silica_eV": -2.032, "slab_gap_eV": 2.93, "highest_filled_state_shares": {"O": 0.95, "Si": 0.0, "Hf": 0.04, "Ti": 0.01, "Li": 0.0}, "lowest_empty_state_shares": {"O": 0.23, "Si": 0.0, "Hf": 0.05, "Ti": 0.72, "Li": 0.0}, "threshold_shift_V": 0.415, "largest_force_left_eV_per_angstrom": 0.1, "dopants": {"Li": {"effective_coordination_number": 3.51, "oxygen_bond_angstrom": 2.012, "share_of_its_oxygens_on_Si": 0.25, "share_of_its_oxygens_on_Hf": 1.0}, "Ti": {"effective_coordination_number": 4.64, "oxygen_bond_angstrom": 1.888, "share_of_its_oxygens_on_Si": 0.22, "share_of_its_oxygens_on_Hf": 0.81}}, "Si_O_Si_bridges": 43, "oxygens_on_one_Si": 10, "O_O_bonds": 0}, "structure_from_the_learned_potentials": {"cell_angstrom": [10.5, 10.5, 28.0], "elements": "O O O O Si O Si O O O O O Si O O Si Si Si O Si Si O O O Si O Si O O Si O O O Si O O O O O Si Si O O Si O O O O O Si Si O O O O O O Si Si O Si O O O Si Si O O Si O O Si O O Hf Hf O O O O O O O O O Hf Hf O Hf O Hf Hf Hf Hf O O Hf O Hf O O O O O O O O Hf Hf O Hf Hf Hf O O O Hf O O O O O O Hf O Hf O O O O O O Hf Hf O O O Hf O O O O Hf Hf O O Ti O O O O O O O Ti Li O Ti Ti O Li O Ti O Ti", "tags": "101100001101111010111001000011101101111100010001011101000000111001010010112112121122211212111222212212111212222211222221211211111212212111122212111111111111111111111", "positions_angstrom": [[3.54, 8.403, 9.84], [8.443, 6.073, 7.634], [5.581, 5.437, 12.722], [4.94, 10.205, 11.353], [9.724, 2.888, 8.115], [2.887, 0.908, 7.82], [4.263, 3.494, 6.787], [10.034, 6.24, 5.624], [0.638, 9.288, 10.0], [0.89, 1.244, 11.08], [4.219, 4.968, 6.121], [0.692, 6.462, 11.398], [3.72, 1.741, 8.946], [5.317, 6.556, 10.227], [10.411, 9.961, 12.585], [7.697, 0.242, 5.645], [2.011, 2.349, 11.467], [8.454, 5.959, 6.001], [6.79, 1.71, 10.757], [1.853, 5.354, 11.524], [5.501, 6.767, 11.844], [3.634, 6.554, 7.982], [2.22, 6.694, 5.818], [8.787, 2.805, 11.874], [1.938, 1.7, 6.733], [7.77, 4.581, 5.41], [6.352, 8.117, 5.904], [4.83, 7.526, 5.76], [9.274, 5.312, 12.714], [5.936, 0.426, 10.275], [7.659, 4.121, 9.698], [3.028, 2.708, 6.031], [8.919, 8.759, 8.694], [8.693, 5.272, 9.065], [8.655, 2.882, 6.928], [9.086, 1.991, 9.333], [4.102, 7.739, 12.263], [2.371, 5.384, 13.104], [3.209, 1.955, 10.449], [8.071, 2.673, 10.433], [7.491, 9.409, 8.288], [9.236, 10.458, 5.201], [0.541, 7.594, 7.719], [0.913, 10.155, 11.35], [6.641, 9.567, 5.172], [3.904, 3.24, 8.38], [10.012, 4.357, 8.75], [6.883, 9.767, 9.718], [6.643, 8.289, 7.487], [3.847, 6.812, 9.553], [9.598, 6.526, 11.695], [2.402, 9.697, 11.865], [7.672, 0.173, 7.279], [9.219, 8.985, 14.914], [0.144, 10.117, 7.486], [0.609, 8.67, 5.318], [5.844, 3.1, 6.616], [0.024, 8.908, 8.567], [0.727, 7.261, 6.118], [7.322, 1.73, 5.093], [0.084, 9.326, 14.073], [1.405, 3.834, 11.187], [2.912, 5.804, 10.402], [1.306, 0.767, 5.561], [0.179, 10.134, 5.856], [3.777, 9.077, 11.303], [0.671, 2.4, 7.534], [8.893, 6.351, 10.239], [3.73, 6.478, 6.385], [7.495, 7.1, 5.358], [5.084, 0.913, 9.002], [7.357, 3.101, 5.999], [10.286, 5.303, 19.239], [2.09, 4.052, 16.634], [7.367, 7.138, 22.479], [6.015, 4.009, 18.6], [3.465, 9.203, 14.865], [8.515, 1.889, 22.907], [0.243, 3.483, 14.297], [8.841, 3.64, 21.094], [7.508, 8.802, 19.117], [10.119, 8.952, 19.212], [3.265, 5.385, 22.905], [0.867, 3.636, 20.901], [0.828, 8.888, 22.86], [6.108, 10.407, 18.736], [1.039, 0.06, 18.763], [8.516, 8.887, 22.907], [6.178, 5.241, 14.671], [6.116, 3.641, 20.894], [5.34, 8.78, 15.75], [9.097, 1.86, 17.623], [0.524, 7.108, 18.731], [7.367, 3.639, 22.481], [3.271, 8.892, 22.903], [6.074, 8.89, 22.848], [4.707, 8.891, 21.374], [5.814, 5.162, 16.783], [9.958, 8.889, 21.385], [3.27, 1.889, 22.903], [2.176, 1.98, 18.708], [3.586, 3.639, 21.086], [0.876, 0.062, 14.825], [6.922, 8.12, 16.885], [7.391, 5.528, 18.874], [3.591, 7.139, 21.094], [4.94, 0.043, 17.078], [4.706, 1.891, 21.374], [7.37, 0.138, 22.48], [0.826, 1.89, 22.862], [9.958, 1.89, 21.386], [2.12, 3.637, 22.484], [8.757, 9.036, 17.439], [2.095, 8.509, 18.839], [8.839, 7.142, 21.089], [6.07, 5.39, 22.851], [2.12, 7.139, 22.485], [6.117, 7.137, 20.892], [0.869, 7.142, 20.9], [7.662, 0.336, 17.527], [3.59, 0.142, 21.087], [4.778, 5.691, 19.306], [2.422, 0.019, 17.277], [2.125, 0.138, 22.486], [5.028, 1.672, 19.144], [6.352, 7.144, 18.652], [9.846, 7.311, 17.156], [10.138, 1.699, 19.275], [10.187, 0.092, 17.258], [0.822, 5.393, 22.852], [4.888, 7.033, 14.823], [8.512, 5.392, 22.904], [4.704, 5.388, 21.376], [2.892, 7.2, 14.165], [6.074, 1.892, 22.847], [4.855, 8.75, 19.307], [7.622, 6.672, 14.604], [1.205, 3.854, 18.448], [6.544, 9.407, 14.403], [8.843, 0.139, 21.094], [0.869, 0.138, 20.905], [6.118, 0.138, 20.894], [2.23, 3.556, 14.546], [9.954, 5.392, 21.38], [6.679, 7.779, 12.166], [10.157, 3.496, 17.28], [3.721, 1.681, 17.632], [4.232, 3.47, 17.649], [4.131, 4.423, 14.989], [7.546, 2.933, 18.11], [9.2, 7.841, 12.491], [4.404, 7.268, 17.38], [2.225, 5.853, 18.554], [3.159, 1.857, 15.646], [7.722, 8.169, 13.637], [9.855, 7.028, 15.232], [7.629, 3.836, 14.491], [3.459, 7.282, 18.896], [3.76, 5.201, 16.603], [1.033, 8.007, 14.134], [8.861, 4.793, 18.049], [2.471, 6.353, 15.832], [9.118, 3.701, 13.436], [2.533, 2.327, 12.993], [2.514, 0.148, 15.477]]}, "structure_after_r2SCAN": {"cell_angstrom": [10.5, 10.5, 28.0], "elements": "O O O O Si O Si O O O O O Si O O Si Si Si O Si Si O O O Si O Si O O Si O O O Si O O O O O Si Si O O Si O O O O O Si Si O O O O O O Si Si O Si O O O Si Si O O Si O O Si O O Hf Hf O O O O O O O O O Hf Hf O Hf O Hf Hf Hf Hf O O Hf O Hf O O O O O O O O Hf Hf O Hf Hf Hf O O O Hf O O O O O O Hf O Hf O O O O O O Hf Hf O O O Hf O O O O Hf Hf O O Ti O O O O O O O Ti Li O Ti Ti O Li O Ti O Ti", "tags": "101100001101111010111001000011101101111100010001011101000000111001010010112112121122211212111222212212111212222211222221211211111212212111122212111111111111111111111", "positions_angstrom": [[3.573, 8.446, 9.79], [8.443, 6.073, 7.634], [5.688, 5.477, 12.594], [4.946, 10.246, 11.325], [9.724, 2.888, 8.115], [2.887, 0.908, 7.82], [4.263, 3.494, 6.787], [10.034, 6.24, 5.624], [0.667, 9.27, 9.984], [0.932, 1.256, 10.986], [4.219, 4.968, 6.121], [0.733, 6.459, 11.279], [3.752, 1.733, 8.919], [5.385, 6.61, 10.125], [10.414, 10.026, 12.508], [7.697, 0.242, 5.645], [2.057, 2.346, 11.4], [8.454, 5.959, 6.001], [6.793, 1.732, 10.753], [1.892, 5.353, 11.43], [5.58, 6.812, 11.733], [3.634, 6.554, 7.982], [2.22, 6.694, 5.818], [8.798, 2.88, 11.831], [1.938, 1.7, 6.733], [7.77, 4.581, 5.41], [6.352, 8.117, 5.904], [4.83, 7.526, 5.76], [9.384, 5.385, 12.73], [5.952, 0.452, 10.248], [7.638, 4.124, 9.656], [3.028, 2.708, 6.031], [8.92, 8.76, 8.707], [8.688, 5.268, 9.047], [8.655, 2.882, 6.928], [9.083, 1.993, 9.328], [4.169, 7.758, 12.18], [2.395, 5.393, 13.01], [3.279, 1.92, 10.436], [8.064, 2.695, 10.404], [7.491, 9.409, 8.288], [9.236, 10.458, 5.201], [0.541, 7.594, 7.719], [0.944, 10.177, 11.294], [6.641, 9.567, 5.172], [3.904, 3.24, 8.38], [10.012, 4.357, 8.75], [6.893, 9.78, 9.72], [6.643, 8.289, 7.487], [3.893, 6.854, 9.518], [9.653, 6.548, 11.637], [2.42, 9.698, 11.836], [7.672, 0.173, 7.279], [9.245, 9.061, 14.82], [0.144, 10.117, 7.486], [0.609, 8.67, 5.318], [5.844, 3.1, 6.616], [0.024, 8.908, 8.567], [0.727, 7.261, 6.118], [7.322, 1.73, 5.093], [0.117, 9.381, 13.986], [1.471, 3.832, 11.084], [2.999, 5.832, 10.384], [1.306, 0.767, 5.561], [0.179, 10.134, 5.856], [3.804, 9.108, 11.255], [0.671, 2.4, 7.534], [8.88, 6.335, 10.232], [3.73, 6.478, 6.385], [7.495, 7.1, 5.358], [5.125, 0.92, 8.951], [7.357, 3.101, 5.999], [10.326, 5.332, 19.039], [2.181, 4.058, 16.497], [7.417, 7.16, 22.265], [6.105, 4.018, 18.436], [3.505, 9.237, 14.683], [8.565, 1.91, 22.693], [0.299, 3.476, 14.211], [8.891, 3.661, 20.88], [7.567, 8.799, 18.933], [10.167, 8.98, 19.004], [3.314, 5.406, 22.691], [0.917, 3.657, 20.687], [0.878, 8.909, 22.646], [6.166, 10.406, 18.526], [1.099, 0.083, 18.552], [8.566, 8.908, 22.693], [6.254, 5.3, 14.543], [6.165, 3.662, 20.68], [5.379, 8.836, 15.553], [9.174, 1.884, 17.391], [0.558, 7.132, 18.521], [7.417, 3.66, 22.267], [3.32, 8.914, 22.69], [6.124, 8.911, 22.634], [4.756, 8.912, 21.16], [5.902, 5.263, 16.645], [10.008, 8.91, 21.171], [3.32, 1.91, 22.689], [2.254, 2.015, 18.525], [3.636, 3.66, 20.872], [0.927, 0.126, 14.701], [6.928, 8.215, 16.714], [7.457, 5.548, 18.724], [3.641, 7.161, 20.88], [5.003, 0.093, 16.867], [4.756, 1.912, 21.16], [7.42, 0.159, 22.266], [0.876, 1.912, 22.648], [10.008, 1.911, 21.172], [2.17, 3.659, 22.27], [8.815, 9.072, 17.24], [2.128, 8.543, 18.614], [8.889, 7.163, 20.875], [6.12, 5.411, 22.637], [2.17, 7.16, 22.271], [6.167, 7.159, 20.678], [0.919, 7.163, 20.686], [7.73, 0.376, 17.374], [3.64, 0.163, 20.873], [4.824, 5.713, 19.095], [2.494, 0.069, 17.071], [2.174, 0.16, 22.272], [5.102, 1.684, 18.946], [6.404, 7.147, 18.441], [9.877, 7.332, 16.954], [10.194, 1.727, 19.059], [10.259, 0.114, 17.058], [0.872, 5.414, 22.638], [4.917, 7.062, 14.689], [8.562, 5.413, 22.69], [4.754, 5.41, 21.162], [2.915, 7.25, 14.03], [6.124, 1.913, 22.634], [4.899, 8.768, 19.092], [7.659, 6.765, 14.464], [1.25, 3.876, 18.28], [6.582, 9.492, 14.222], [8.893, 0.16, 20.88], [0.918, 0.159, 20.691], [6.168, 0.159, 20.68], [2.286, 3.626, 14.427], [10.004, 5.413, 21.166], [6.749, 7.844, 12.02], [10.23, 3.528, 17.095], [3.793, 1.719, 17.432], [4.36, 3.5, 17.44], [4.229, 4.463, 14.839], [7.636, 2.981, 17.896], [9.279, 7.891, 12.395], [4.428, 7.298, 17.181], [2.262, 5.88, 18.376], [3.266, 1.915, 15.484], [7.767, 8.255, 13.487], [9.822, 7.035, 15.035], [7.711, 3.895, 14.463], [3.496, 7.311, 18.69], [3.858, 5.242, 16.444], [1.048, 8.049, 14.041], [8.904, 4.772, 17.878], [2.516, 6.333, 15.655], [9.18, 3.748, 13.39], [2.555, 2.32, 12.929], [2.593, 0.219, 15.273]]}, "run_times": ["melt and quench of 2 cells with the learned potential PET-MAD, 64 runs (165 atoms): 2,270 to 5,485 s each on 4 vCPUs (AMD EPYC, Intel Xeon).", "r²SCAN relaxation, 128 runs (165 atoms): 124 to 843 s each on 16 vCPUs (AMD EPYC, Intel Xeon).", "HSE06 single point, 4 runs (165 atoms): 485 to 1,230 s each on 16 vCPUs (AMD EPYC, Intel Xeon)."]}